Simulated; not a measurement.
{"material": "Lu5Tl3", "space_group": "P6_3/mcm (193)", "method": "Plane-wave PAW DFT in our DFT code, on a perfect, fully ordered crystal, which may really be disordered, or stable only at another pressure or temperature. The main method, r²SCAN, relaxed it at 0 K within its space group, and searched its primitive cell for a lower electronic or magnetic state. Its Fermi surface is in r²SCAN, PBEsol, LAK (the meta-GGA of Lebeda, Aschebrock and Kümmel), HSE06 and r²SCAN with spin–orbit coupling, all from that structure and any moments, with no further search. Spin–orbit coupling is left out unless it's named. The interpolated bands were cut into sheets at a row of energies, for a thermal mean at 295 K, and Chambers's formula was summed over the electrons' semiclassical orbits on them, without magnetic breakdown. Except in any section on phonons, the scattering isn't calculated. Every state is assumed to have either the same mean free path λ or the same relaxation time, whose size then cancels from the weak-field Hall coefficient. In r²SCAN, PBEsol, LAK, HSE06 and r²SCAN with spin–orbit coupling the sheets are the program's coarser ones, since the run with the usual ones failed. The Hall tensors for assumed scattering in r²SCAN, PBEsol, LAK, HSE06 and r²SCAN with spin–orbit coupling, at 295 K, and any bands' parts of them, come instead from further runs, in which our own code summed the weak-field limit of Chambers's formula over the sheets' triangles, with no orbits. Those sheets were cut at the usual accuracy. In PBEsol that sum took a denser row of energies, since its terms change sharply with energy.", "definitions": "The Hall tensor R is that of E = (R B) × J, and is negative for electrons. Its mean is a third of its trace. The Hall density is 1/|eR|, from that mean, and counts the carriers only for a single round pocket. ρλ is the resistivity times an equal path, and its mean is that of the mean conductivity. The Hall mobility is the size of the mean R over the mean resistivity, so in an anisotropic metal it mixes directions. It's left out where the anisotropy is extreme, or puts it above the mobility for every choice of axes. The ballistic conductance is per area of the named plane. x lies along a, y in the plane of a and b, and z at right angles to both.", "tests": "Our tests, as shares of a Hall tensor's largest component (or of 0.5e-10 m³/C, if that is more), for assumed scattering: in the main method, finer meshes and sheets moved about 4,000 metals' tensors at 0 K by a median 0.3%, about one in 100 by over 10%, and the worst by 56%. Our own sum over the triangles stands in for the orbits where the usual sheets failed, where ρλ differs over tenfold between directions, or where the tensors at 0 and 295 K lie very far apart. In PBEsol, VASP with BoltzTraP2 repeated 131 cells of up to 8 atoms within a median 2.5% for equal paths and 5% for equal times, though a tenth were over about 20% off, and the worst 73%. The finer settings moved the mean transverse magnetoresistance at 100 T nm by a median 0.3% of itself and up to 20%, where it's over 0.001%. HSE06's k-mesh is twice as coarse as the others', and neither it nor the phonons' meshes were tested.", "lab_check": "Our Hall coefficients missed their lab check, which was fixed beforehand for equal paths. In 15 nonmagnetic compounds at room temperature, two of them silicides and none an aluminide, the main method's differed from the measured ones by a median 59%, with one sign wrong, and 5 of 14 elements' signs were wrong too. For equal times the compounds' differed by 57%, with no sign wrong. With the phonons' own scattering they differed by 39%, with no sign wrong, in the 14 that gave a value. Most of the measurements are of films or were read off figures, and three doubtful ones were left out. Other studies of three of our worst misses, which we looked for only afterwards, differ from those used by up to tenfold and lie nearer to ours, so these figures may overstate our errors up to twofold.", "series": ["The Lu–Tl system: Hall coefficients", "Crystals in P6_3/mcm with 4+6 Lu and 6 X in the primitive cell: Hall coefficients"], "doubts": ["Some of these results are doubtful; see the notes after them."], "with_the_phonons'_scattering": "Its phonons weren't calculated, so its stability is unchecked too.", "Hall_coefficient_at_295_K_for_assumed_scattering_1e-10_m3_C": {"r²SCAN": {"equal_mean_free_paths": {"field along a": 3.02, "field along c": -5.15, "mean": 0.297}, "equal_relaxation_times": {"field along a": -7.54, "field along c": 1.12, "mean": -4.66}}, "PBEsol": {"equal_mean_free_paths": {"field along a": 1.44, "field along c": -2.26, "mean": 0.206}, "equal_relaxation_times": {"field along a": -7.92, "field along c": 4.67, "mean": -3.73}}, "LAK": {"equal_mean_free_paths": {"field along a": 3.31, "field along c": -5.98, "mean": 0.209}, "equal_relaxation_times": {"field along a": -7.81, "field along c": 0.521, "mean": -5.03}}, "HSE06": {"equal_mean_free_paths": {"field along a": 2.38, "field along c": -6.51, "mean": -0.585}, "equal_relaxation_times": {"field along a": -10.2, "field along c": -1.43, "mean": -7.26}}, "r²SCAN with spin–orbit coupling": {"equal_mean_free_paths": {"field along a": -2.27, "field along c": -7.53, "mean": -4.02}, "equal_relaxation_times": {"field along a": -12.3, "field along c": -10.1, "mean": -11.6}}}, "its_mean_for_equal_paths": {"sign": "The methods disagree on its sign.", "range_across_methods_1e-10_m3_C": 4.32, "as_percent_of_their_mean_size": 410.0, "equal_times_give_the_opposite_sign_in": ["r²SCAN", "PBEsol", "LAK"]}, "from_that_mean": {"r²SCAN with spin–orbit coupling": {"sign": "as of electrons", "Hall_density_1e22_per_cm3": 1.55, "Hall_density_per_atom": 0.416, "Hall_mobility_for_each_nm_of_path_cm2_V_s": 1.16}}, "by_band_in_r²SCAN_for_equal_paths": {"about": "The bands near the Fermi level, upwards in energy, but for those with next to no part. Two that a screw axis sticks together on a face of the zone count as one.", "bands": [{"percent_of_the_conductivity": 3.0, "part_of_the_mean_Hall_coefficient_1e-10_m3_C": 1.18}, {"percent_of_the_conductivity": 47.8, "part_of_the_mean_Hall_coefficient_1e-10_m3_C": 10.6}, {"percent_of_the_conductivity": 49.2, "part_of_the_mean_Hall_coefficient_1e-10_m3_C": -11.5}]}, "magnetoresistance": {"about": "The rise of the resistivity in a field, in % and to no finer than 0.001, for equal paths. It depends only on the field times the path. A mean is over fields and currents along x, y and z. These values have no lab check.", "transverse_mean": {"r²SCAN": {"100 T nm": 4.6, "1000 T nm": 110.0}, "PBEsol": {"100 T nm": 4.7, "1000 T nm": 110.0}, "LAK": {"100 T nm": 4.9, "1000 T nm": 110.0}, "HSE06": {"100 T nm": 4.7, "1000 T nm": 110.0}, "r²SCAN with spin–orbit coupling": {"100 T nm": 3.4, "1000 T nm": 96.0}}, "longitudinal_mean": {"r²SCAN": {"100 T nm": 1.9, "1000 T nm": 30.0}, "PBEsol": {"100 T nm": 2.0, "1000 T nm": 32.0}, "LAK": {"100 T nm": 2.0, "1000 T nm": 30.0}, "HSE06": {"100 T nm": 1.9, "1000 T nm": 30.0}, "r²SCAN with spin–orbit coupling": {"100 T nm": 1.4, "1000 T nm": 26.0}}, "in_r²SCAN_at_100_T_nm": {"field along x": {"current along x": 2.2, "current along y": 4.5, "current along z": 3.9}, "field along y": {"current along x": 4.5, "current along y": 2.3, "current along z": 3.9}, "field along z": {"current along x": 5.4, "current along y": 5.4, "current along z": 1.3}}}, "Fermi_surface": {"r²SCAN": {"rho_lambda_1e-16_ohm_m2": {"along a": 29.3, "along c": 28.1, "mean": 28.8}, "mean_speed_1e5_m_s": 2.22, "ballistic_conductance_1e15_S_m2": {"(0001)": 0.25, "(10-10)": 0.249, "(11-20)": 0.255, "(10-11)": 0.265}}, "PBEsol": {"rho_lambda_1e-16_ohm_m2": {"along a": 28.5, "along c": 27.0, "mean": 28.0}, "mean_speed_1e5_m_s": 1.96, "ballistic_conductance_1e15_S_m2": {"(0001)": 0.263, "(10-10)": 0.258, "(11-20)": 0.264, "(10-11)": 0.273}}, "LAK": {"rho_lambda_1e-16_ohm_m2": {"along a": 28.5, "along c": 29.9, "mean": 28.9}, "mean_speed_1e5_m_s": 2.31, "ballistic_conductance_1e15_S_m2": {"(0001)": 0.237, "(10-10)": 0.253, "(11-20)": 0.258, "(10-11)": 0.261}}, "HSE06": {"rho_lambda_1e-16_ohm_m2": {"along a": 30.9, "along c": 30.3, "mean": 30.7}, "mean_speed_1e5_m_s": 2.68, "ballistic_conductance_1e15_S_m2": {"(0001)": 0.233, "(10-10)": 0.236, "(11-20)": 0.24, "(10-11)": 0.248}}, "r²SCAN with spin–orbit coupling": {"rho_lambda_1e-16_ohm_m2": {"along a": 37.1, "along c": 31.0, "mean": 34.8}, "mean_speed_1e5_m_s": 1.91, "ballistic_conductance_1e15_S_m2": {"(0001)": 0.225, "(10-10)": 0.202, "(11-20)": 0.204, "(10-11)": 0.223}}}, "at_0_K": {"Hall_coefficient_1e-10_m3_C": {"r²SCAN": {"equal_mean_free_paths": {"field along a": 9.74, "field along c": -23.9, "mean": -1.47}, "equal_relaxation_times": {"field along a": -12.2, "field along c": -4.55, "mean": -9.66}}}, "largest_change_of_a_component_with_finer_meshes_and_sheets_in_r²SCAN": {"equal_mean_free_paths": {"1e-10_m3_C": 0.06, "percent_of_the_largest_component": 0.2}, "equal_relaxation_times": {"1e-10_m3_C": 0.022, "percent_of_the_largest_component": 0.2}}}, "copper_calculated_likewise": {"Hall_coefficient_at_295_K_1e-10_m3_C": {"with_the_phonons'_scattering": {"r²SCAN": -0.399, "PBEsol": -0.389, "RPBE": -0.477}, "equal_mean_free_paths": {"r²SCAN": -0.357, "PBEsol": -0.358, "LAK": -0.35, "HSE06": -0.375}, "equal_relaxation_times": {"r²SCAN": -0.452, "PBEsol": -0.453, "LAK": -0.444, "HSE06": -0.472}}, "transverse_magnetoresistance_at_100_T_nm_percent": {"r²SCAN": 0.027, "PBEsol": 0.027, "LAK": 0.027, "HSE06": 0.028}}, "structure_in_r²SCAN": {"conventional_cell": {"lengths_A": [8.7773, 8.7773, 6.4387], "angles_deg": [90.0, 90.0, 120.0]}, "primitive_vectors_A": [[8.7773, 0.0, 0.0], [-4.3887, 7.6014, 0.0], [0.0, 0.0, 6.4387]], "fractional_sites": [["Lu", 0.3333, 0.6667, 0.0], ["Lu", 0.6667, 0.3333, 0.5], ["Lu", 0.6667, 0.3333, 0.0], ["Lu", 0.3333, 0.6667, 0.5], ["Lu", 0.2363, 0.0, 0.25], ["Lu", 0.0, 0.2363, 0.25], ["Lu", 0.7637, 0.7637, 0.25], ["Lu", 0.7637, 0.0, 0.75], ["Lu", 0.0, 0.7637, 0.75], ["Lu", 0.2363, 0.2363, 0.75], ["Tl", 0.5994, 0.0, 0.25], ["Tl", 0.0, 0.5994, 0.25], ["Tl", 0.4006, 0.4006, 0.25], ["Tl", 0.4006, 0.0, 0.75], ["Tl", 0.0, 0.4006, 0.75], ["Tl", 0.5994, 0.5994, 0.75]]}, "notes_on_the_results": {"doubts": ["In HSE06 the program warned of a possible lower state, with a gap or unpaired spins, though true metals can get that warning too. None was searched for.", "The mean Hall coefficient's sign depends on the scattering: r²SCAN's for equal paths is the opposite of that for equal times, and so may be wrong.", "In r²SCAN its bands' parts of the mean Hall coefficient for equal paths nearly cancel, so unequal scattering could change even its sign."]}, "run_times": ["r²SCAN relaxation of the crystal, with a search for lower electronic states, in our DFT code (16 atoms): 1,250 s on 32 vCPUs (Intel Xeon).", "r²SCAN Fermi sheets at 295 K, with their orbits in a magnetic field, in our DFT code, in which at least one calculation stopped for want of memory: 177 s on 16 vCPUs (AMD EPYC).", "r²SCAN Fermi sheets at 295 K, with their orbits in a magnetic field, in our DFT code (16 atoms): 92 s on 16 vCPUs (AMD EPYC).", "r²SCAN Fermi sheets at 0 K, with their orbits in a magnetic field, in our DFT code, 2 runs (16 atoms): 75 to 99 s each on 16 vCPUs (AMD EPYC, AMD EPYC 9755).", "PBEsol Fermi sheets at 295 K, with their orbits in a magnetic field, in our DFT code, in which at least one calculation stopped for want of memory: 251 s on 16 vCPUs (Intel Xeon).", "PBEsol Fermi sheets at 295 K, with their orbits in a magnetic field, in our DFT code (16 atoms): 293 s on 16 vCPUs (Intel Xeon).", "LAK Fermi sheets at 295 K, with their orbits in a magnetic field, in our DFT code, in which at least one calculation stopped for want of memory: 212 s on 16 vCPUs (AMD EPYC).", "LAK Fermi sheets at 295 K, with their orbits in a magnetic field, in our DFT code (16 atoms): 150 s on 16 vCPUs (AMD EPYC).", "HSE06 Fermi sheets at 295 K, with their orbits in a magnetic field, in our DFT code, in which at least one calculation stopped for want of memory: 347 s on 16 vCPUs (Intel Xeon).", "HSE06 Fermi sheets at 295 K, with their orbits in a magnetic field, in our DFT code (16 atoms): 131 s on 16 vCPUs (Intel Xeon).", "r²SCAN with spin–orbit coupling Fermi sheets at 295 K, with their orbits in a magnetic field, in our DFT code, in which at least one calculation stopped for want of memory: 2,083 s on 16 vCPUs (Intel Xeon).", "r²SCAN with spin–orbit coupling Fermi sheets at 295 K, with their orbits in a magnetic field, in our DFT code (16 atoms): 288 s on 16 vCPUs (Intel Xeon).", "r²SCAN Fermi sheets at 295 K, for the sum over their triangles, in our DFT code (16 atoms): 572 s on 16 vCPUs (Intel Xeon).", "PBEsol Fermi sheets at 295 K, for the sum over their triangles, in our DFT code, 2 runs (16 atoms): 891 to 1,046 s each on 16 vCPUs (AMD EPYC, Intel Xeon).", "LAK Fermi sheets at 295 K, for the sum over their triangles, in our DFT code (16 atoms): 749 s on 16 vCPUs (Intel Xeon Platinum 8488C).", "HSE06 Fermi sheets at 295 K, for the sum over their triangles, in our DFT code (16 atoms): 1,213 s on 16 vCPUs (Intel Xeon).", "r²SCAN with spin–orbit coupling Fermi sheets at 295 K, for the sum over their triangles, in our DFT code, in which at least one calculation stopped for want of memory: 464 s on 16 vCPUs (Intel Xeon).", "r²SCAN with spin–orbit coupling Fermi sheets at 295 K, for the sum over their triangles, in our DFT code (16 atoms): 779 s on 32 vCPUs (AMD EPYC)."]}